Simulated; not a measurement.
{"formula": "CaCrP2O7", "space_group": "P-1", "property": "Bader charges", "method": {"name": "r²SCAN+U (U = 1 eV on Cr), with Bader's analysis of the density", "program": "our DFT code", "known_error": "In our tests on over 100 crystals, our DFT code's and VASP's mean charges of an element differed by 0.01 e in the median, and by about 0.3 e at most, in perchlorates, where our DFT code's match a calculation with all the electrons."}, "notes": ["Sites are numbered by element in the order of the structure's list, and are given only where an element's atoms differ by 0.05 e or more.", "A Bader charge is not an oxidation state: in a salt it's usually smaller, and in an alloy it also counts how the atoms share the space.", "Our own script averages the atoms' charges, and gives any maximum of the density on a bond between two like atoms of a non-metal or metalloid to those atoms.", "The remaining notes are on the crystal's structure and ground state.", "In our tests on oxides, the gap in r²SCAN with a U missed measured ones by 0.5 eV on average, and was about as often too wide as too narrow.", "r²SCAN+U can choose the wrong magnetic order, or give one to a crystal that really has none."], "values": {"mean_charges_e": {"Ca": 1.68, "Cr": 1.53, "P": 3.89, "O": -1.57}, "charges_of_unlike_sites_e": {"O1": -1.56, "O2": -1.57, "O3": -1.55, "O4": -1.55, "O5": -1.63, "O6": -1.58, "O7": -1.55}, "mean_basin_volumes_Å3": {"Ca": 12.1, "Cr": 12.5, "P": 2.8, "O": 14.9}}, "structure": {"cell": {"a": 5.913, "b": 6.526, "c": 7.538, "alpha": 81.3, "beta": 87.25, "gamma": 69.09}, "sites": [["Ca", "2i", 0.1953, 0.3244, 0.3355], ["Cr", "2i", 0.216, 0.8787, 0.8302], ["P", "2i", 0.2677, 0.7851, 0.3949], ["P", "2i", 0.3385, 0.3407, 0.8795], ["O", "2i", 0.114, 0.0084, 0.2898], ["O", "2i", 0.1228, 0.641, 0.4631], ["O", "2i", 0.1597, 0.5794, 0.8583], ["O", "2i", 0.2335, 0.1851, 0.8172], ["O", "2i", 0.4383, 0.647, 0.2475], ["O", "2i", 0.4181, 0.8176, 0.5365], ["O", "2i", 0.4424, 0.2676, 0.0703]], "relaxed_in": "r²SCAN+U (U = 1 eV on Cr)", "starting_structure": "a calculated one from the Alexandria database"}, "ground_state": {"method": "r²SCAN+U", "program": "our DFT code", "energy_above_hull_meV_per_atom": 15, "magnetic_order": "antiferromagnetic"}, "run_times": {"this_property": ["Our DFT code, r²SCAN+U single point with Bader charges (44 atoms, 84 k-points, spin-polarised): 76 s on 16 vCPUs (Intel Xeon)."]}}